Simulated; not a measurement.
{"formula": "NiZn2", "space_group": "Pnma", "property": "optical response and colour of a metal", "method": {"name": "r²SCAN", "program": "dft", "known_error": "In our tests on 21 metals, its reflectance near 633 nm missed the measured one by 4 percentage points in the median, but by 19 to 28 in copper, TiN and AuAl₂, and in an earlier test by 38 in VN."}, "notes": ["The spectrum is that of independent particles, without local fields or spin–orbit coupling. The free electrons' damping isn't calculated, but taken as 0.1 eV. The transitions between bands are smeared by 0.1 eV, and their lifetimes, which would smooth peaks and dips, are left out.", "A reflectance is a flat surface's at normal incidence, and the colour is that of its mirror reflection in daylight. They and ε are means over polarisations. The film is free-standing and has that mean ε, and the sunlight is AM1.5G. The sphere is far smaller than the wavelength, and a value for a range is a mean over photon energy. The dip is the lowest clear local minimum from 390 to 750 nm, and its place is only rough.", "The lowest plasmon is taken as the first energy at which ε₁ rises through zero with an ε₂ under 2, or under 5 if that zero is sharp. The strongest peak of energy loss can lie far higher. Over 8 eV ε₁ often grazes zero, so the plasmon can be many eV wide, and another zero could have counted. Its energy hasn't been tested against measurement."], "structure": {"cell": {"a": 4.678, "b": 4.123, "c": 7.63}, "sites": [["Ni", "4c", 0.1602, 0.25, 0.1549], ["Zn", "4c", 0.1381, 0.25, 0.8217], ["Zn", "4c", 0.1611, 0.25, 0.4805]], "relaxed_in": "r²SCAN", "starting_structure": "a calculated one from the Alexandria database"}, "values": {"unscreened_plasma_energy_of_free_electrons_eV": 5.76, "least_unscreened_plasma_energy_over_polarisations_eV": 4.47, "polarisation_of_plasmon_and_onset": "along b", "lowest_plasmon_eV": 13.63, "interband_onset_eV": null, "reflectance_percent": {"450 nm": 44, "550 nm": 53, "633 nm": 62, "650 nm": 63}, "permittivity_at_633_nm": {"ε1": -7.9, "ε2": 15}, "dip_in_reflectance": {"wavelength_nm": 450, "reflectance_percent": 44}, "interband_ε2": {"0.5 eV": 55, "0.75 eV": 39, "1 eV": 42, "1.25 eV": 38, "1.5 eV": 22, "2 eV": 14, "3 eV": 15, "5 eV": 7.1}, "plasmonic_quality_−ε1/ε2_at_633_nm": 0.52, "colour_CIELAB": {"L*": 78, "a*": 4, "b*": 9, "C*": 10}, "sunlight_absorbed_by_an_opaque_piece_percent": 35, "daylight_through_a_10_nm_film_percent": 32, "width_of_hyperbolic_range_eV": 0.0, "absorption_of_a_small_sphere_in_water_um2_per_um3": {"400 to 700 nm": 18, "700 to 1350 nm": 4.0}, "mean_interband_ε2_from_800_to_2500_nm": 38}, "ground_state": {"method": "r²SCAN", "program": "dft", "energy_above_hull_meV_per_atom": 27, "magnetic_order": "none"}, "notes_on_the_results": {"notes": ["The free electrons' plasma energy is 5.76 eV (5.2 along a, 7.3 along b and 4.5 along c). The plasmon is given for light polarised along b, where the crystal conducts best. That polarisation's ε₁ first rises through zero at 2.60 eV, but with an ε₂ of 9.1 that is too damped to count as a plasmon. The lowest zero that is sharp, or has little loss, is the plasmon at 13.63 eV.", "Up to 8 eV, the mean ε₂ of the transitions between bands has a local peak of 18 at 3.4 eV. For light polarised along b, the ε₂ of the transitions between bands is already over 1 at 0.3 eV, the lowest energy that is looked at, so no onset is given. A clear window, in which it stays under 1 just above the plasmon, is looked for only where the plasmon lies under 5 eV.", "At 633 nm, by axis, ε is −3.2 + 14i along a, −8.7 + 10i along b and −12 + 20i along c. Depending on the polarisation, it reflects 53% along a, 65% along b and 67% along c, a contrast of 14 points.", "The absorption of a small sphere of it in water has no strong, clear peak between 0.5 and 5 eV, but rises to 74 μm² per μm³ by 5 eV. The sphere's plasmon needs ε₁ near −3.5 and a small ε₂.", "From 2.15 eV to 3.11 eV, ε₁ is negative for one polarisation and positive for another, and that is the widest of several such stretches. But to count as hyperbolic it has to be larger in size than ε₂ in both, and no such range is 0.05 eV wide. Within that stretch it comes nearest at 2.54 eV, where ε is 3.5 + 13i along a, −0.80 + 9.1i along b and −3.6 + 13i along c."]}, "run_times": {"this_property": ["r²SCAN single point with independent-particle optics (12 atoms, 392 k-points, 196-point k-mesh for the optics, 156 bands, k·p interpolation between the k-points): 3.7 min on 4 vCPUs (Intel Xeon)."]}}